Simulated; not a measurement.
{"material": "amorphous Y₀.₇B₀.₃O₁.₅ on GaN", "family": "amorphous insulators on GaN and silicon carbide", "design": {"channel": "GaN", "host": "Y", "guest": "B", "share": 0.3, "nitrogen": 0}, "what": "one cell of amorphous Y₀.₇B₀.₃O₁.₅", "formula": "Y28B12O60", "method": "Quenched from the melt with the learned potential PET-MAD, which also gave the vibrations, and relaxed with its cell in r²SCAN (our DFT code). The gap with vibrations is from one snapshot, so its difference from the gap at rest is noisy. A gap is at Γ. It passes over one filled level for every 20 anions, and up to as many empty ones that are spread over fewer than ten atoms. The optical permittivity is from r²SCAN in VASP.", "check_against_measurements": {"summary": "Barriers for holes were compared with 18 photoemission values from three groups, mostly of simple oxides on GaN. A change of insulator within one group's values was 0.63 eV off, against 1.03 eV for predicting no change, but among the metal oxides alone it was hardly better than predicting no change. Barriers for electrons failed the same check (1.6 eV off, no better than no change), and oxynitrides, the interface's own dipole and the other properties are unchecked.", "properties": {"barrier for holes": {"bar": "missed, with an error in a change of 0.63 eV, where 0.5 was allowed and predicting no change gives 1.03", "least_change_taken_as_resolved": "0.65 eV"}}, "failed": {"barrier for electrons": "an error in a change of 1.63 eV, against a bar of 0.50 and 1.60 for predicting no change"}}, "known_limit": "Against 12 measured cases on GaN and SiC, ten of this method's conduction edges were within about 0.8 eV, as often high as low. MgO's was about 3 eV too low, and that of an oxide of Al and Ti 1.5 eV too high. So a change in the barrier for electrons between insulators was no better than predicting none.", "caveats": ["By our own rule, a cell is partly crystallised if its cations' strongest Bragg peak is over half a perfect crystal's. Glassy ones have 0.15 to 0.4 of it, and some lie between.", "The hybrid's gaps of these glasses can miss those of real films by about 2 eV either way. Silica's is 9.9 eV against a measured 8.9 (Afanas'ev and Stesmans, 2000), and MgO's barriers on GaN are 2.3 eV for holes and 0.1 for electrons, against a measured 1.2 and 2.8 (Supardan and colleagues, 2019)."], "quench_ps": 13.8, "partly_crystallised": false, "density_g_cm3": 4.315, "optical_permittivity_zz": 3.3, "gap_ev": {"r2scan": 4.714, "hse06": 5.762, "dielectric_dependent_pbe0": 6.997, "dielectric_dependent_pbe0_with_vibrations": 6.47}, "cations": {"B": {"anions_around": 3.083, "median_bond_angstrom": 1.373}, "Y": {"anions_around": 6.75, "median_bond_angstrom": 2.315}}, "largest_force_left_ev_angstrom": 0.032, "structure_from_learned_potential": {"lattice_angstrom": [[11.159, 0.0, 0.0], [0.0, 11.159, 0.0], [0.0, 0.0, 11.159]], "sites_fractional": [["O", 0.7432, 0.9335, 0.043], ["B", 0.5571, 0.1659, 0.6861], ["Y", 0.3224, 0.0088, 0.5846], ["B", 0.3155, 0.4513, 0.7212], ["O", 0.3719, 0.4609, 0.6114], ["O", 0.4457, 0.1674, 0.6352], ["O", 0.653, 0.7167, 0.5109], ["B", 0.0397, 0.856, 0.1547], ["B", 0.6963, 0.3838, 0.46], ["Y", 0.2446, 0.8827, 0.9312], ["O", 0.9487, 0.1415, 0.3672], ["O", 0.0617, 0.9089, 0.0432], ["Y", 0.053, 0.1319, 0.0248], ["Y", 0.2566, 0.3437, 0.1934], ["O", 0.1932, 0.4466, 0.726], ["O", 0.3493, 0.1732, 0.1648], ["O", 0.0755, 0.1877, 0.8383], ["O", 0.5545, 0.7818, 0.9015], ["Y", 0.65, 0.885, 0.6362], ["O", 0.7199, 0.4699, 0.3756], ["Y", 0.7934, 0.122, 0.4862], ["B", 0.6663, 0.454, 0.9777], ["O", 0.6403, 0.9025, 0.3011], ["O", 0.1275, 0.9691, 0.5355], ["O", 0.1829, 0.1943, 0.6296], ["Y", 0.5663, 0.5154, 0.2468], ["O", 0.0976, 0.208, 0.2308], ["Y", 0.1138, 0.7957, 0.4417], ["O", 0.7359, 0.7092, 0.9814], ["Y", 0.4097, 0.7112, 0.5164], ["O", 0.59, 0.2521, 0.7672], ["O", 0.6491, 0.0861, 0.658], ["Y", 0.1333, 0.1889, 0.4412], ["O", 0.1498, 0.6091, 0.3509], ["O", 0.1787, 0.5288, 0.1626], ["O", 0.2235, 0.2602, 0.0111], ["O", 0.4067, 0.1607, 0.9581], ["Y", 0.5397, 0.2113, 0.092], ["O", 0.9096, 0.1453, 0.65], ["O", 0.2358, 0.0488, 0.0425], ["O", 0.4715, 0.3423, 0.246], ["Y", 0.4476, 0.2423, 0.41], ["Y", 0.1127, 0.6566, 0.7654], ["O", 0.9661, 0.6421, 0.9208], ["Y", 0.0595, 0.0273, 0.7096], ["O", 0.9799, 0.5188, 0.2555], ["B", 0.9772, 0.1688, 0.2503], ["O", 0.7869, 0.9302, 0.5104], ["O", 0.7904, 0.3258, 0.5117], ["B", 0.3066, 0.1585, 0.0423], ["O", 0.8571, 0.3553, 0.7954], ["O", 0.3873, 0.4343, 0.8187], ["Y", 0.9001, 0.512, 0.4795], ["O", 0.5811, 0.3603, 0.4996], ["O", 0.9378, 0.7033, 0.4496], ["O", 0.3151, 0.0931, 0.4057], ["O", 0.3146, 0.8222, 0.3751], ["O", 0.7443, 0.7947, 0.7909], ["O", 0.2598, 0.0111, 0.7789], ["Y", 0.4465, 0.6104, 0.9187], ["O", 0.2665, 0.3348, 0.3898], ["O", 0.6125, 0.1108, 0.3652], ["O", 0.4699, 0.6288, 0.1104], ["O", 0.4206, 0.5921, 0.3585], ["O", 0.9749, 0.5391, 0.6734], ["Y", 0.7794, 0.1867, 0.8015], ["Y", 0.3112, 0.9837, 0.2319], ["Y", 0.2768, 0.2117, 0.8125], ["Y", 0.7828, 0.7875, 0.3713], ["O", 0.2167, 0.6819, 0.5813], ["B", 0.0967, 0.5509, 0.2538], ["Y", 0.8296, 0.5447, 0.8127], ["O", 0.3619, 0.8402, 0.1052], ["B", 0.7696, 0.0404, 0.9939], ["O", 0.0483, 0.3761, 0.4991], ["B", 0.6747, 0.7614, 0.8882], ["O", 0.2764, 0.6936, 0.8747], ["O", 0.1202, 0.8702, 0.2457], ["B", 0.6432, 0.6328, 0.5999], ["Y", 0.0203, 0.3279, 0.6928], ["O", 0.6281, 0.5031, 0.8679], ["Y", 0.3111, 0.6857, 0.2241], ["O", 0.5232, 0.025, 0.1876], ["O", 0.9076, 0.1502, 0.1548], ["O", 0.5381, 0.6337, 0.6655], ["O", 0.7843, 0.4659, 0.0059], ["O", 0.0601, 0.8487, 0.8029], ["O", 0.7267, 0.5466, 0.6251], ["Y", 0.8642, 0.6049, 0.1153], ["O", 0.463, 0.881, 0.5949], ["O", 0.7052, 0.6724, 0.2205], ["O", 0.9374, 0.7874, 0.162], ["Y", 0.9057, 0.8344, 0.939], ["Y", 0.2095, 0.4864, 0.5001], ["B", 0.5945, 0.015, 0.2886], ["O", 0.6974, 0.1385, 0.986], ["Y", 0.5572, 0.4287, 0.6894], ["O", 0.8751, 0.0441, 0.9181], ["O", 0.5864, 0.4052, 0.0541], ["Y", 0.589, 0.8167, 0.116]]}, "structure_after_r2scan": {"lattice_angstrom": [[11.091, -0.068, 0.2], [-0.068, 11.339, -0.057], [0.2, -0.057, 10.956]], "sites_fractional": [["O", 0.7467, 0.9333, 0.0426], ["B", 0.5553, 0.1658, 0.6912], ["Y", 0.3189, 0.0066, 0.584], ["B", 0.3149, 0.4488, 0.7221], ["O", 0.3734, 0.4402, 0.609], ["O", 0.4435, 0.1644, 0.6425], ["O", 0.6468, 0.7204, 0.5154], ["B", 0.0347, 0.8587, 0.1645], ["B", 0.6992, 0.3819, 0.4508], ["Y", 0.2418, 0.8837, 0.9297], ["O", 0.9503, 0.1356, 0.3695], ["O", 0.0572, 0.911, 0.051], ["Y", 0.0564, 0.1327, 0.0274], ["Y", 0.2636, 0.3417, 0.1894], ["O", 0.1919, 0.4539, 0.7274], ["O", 0.3511, 0.17, 0.1666], ["O", 0.073, 0.1971, 0.842], ["O", 0.5612, 0.7908, 0.8926], ["Y", 0.6477, 0.8874, 0.6439], ["O", 0.722, 0.4685, 0.3664], ["Y", 0.7889, 0.1235, 0.4868], ["B", 0.6615, 0.4539, 0.9761], ["O", 0.6354, 0.9004, 0.3048], ["O", 0.1258, 0.9614, 0.5442], ["O", 0.1829, 0.1936, 0.6303], ["Y", 0.5673, 0.5127, 0.2413], ["O", 0.0949, 0.2148, 0.2287], ["Y", 0.112, 0.7915, 0.4482], ["O", 0.7339, 0.7119, 0.9797], ["Y", 0.4153, 0.7184, 0.5121], ["O", 0.5895, 0.2552, 0.7685], ["O", 0.6471, 0.0861, 0.6634], ["Y", 0.1311, 0.1923, 0.4423], ["O", 0.1478, 0.6077, 0.3513], ["O", 0.1836, 0.5233, 0.1606], ["O", 0.2307, 0.2527, 0.01], ["O", 0.4125, 0.1519, 0.955], ["Y", 0.5422, 0.2047, 0.0937], ["O", 0.9106, 0.1512, 0.6477], ["O", 0.237, 0.0457, 0.0464], ["O", 0.4735, 0.3398, 0.2467], ["Y", 0.4444, 0.2426, 0.4123], ["Y", 0.1154, 0.6565, 0.7679], ["O", 0.9662, 0.6441, 0.9263], ["Y", 0.053, 0.0315, 0.7166], ["O", 0.9793, 0.52, 0.2539], ["B", 0.9756, 0.1708, 0.2518], ["O", 0.7835, 0.9344, 0.5102], ["O", 0.7933, 0.3269, 0.5017], ["B", 0.3113, 0.152, 0.0423], ["O", 0.8509, 0.362, 0.7928], ["O", 0.385, 0.4413, 0.8213], ["Y", 0.9031, 0.5126, 0.4761], ["O", 0.5835, 0.3562, 0.4952], ["O", 0.9328, 0.7045, 0.4519], ["O", 0.312, 0.0922, 0.4062], ["O", 0.3173, 0.8205, 0.3729], ["O", 0.7567, 0.7919, 0.7844], ["O", 0.253, 0.0164, 0.7817], ["Y", 0.449, 0.6217, 0.905], ["O", 0.267, 0.3326, 0.3874], ["O", 0.6103, 0.1099, 0.3613], ["O", 0.4752, 0.6276, 0.1033], ["O", 0.4168, 0.5877, 0.3579], ["O", 0.9765, 0.5437, 0.6715], ["Y", 0.7793, 0.1916, 0.8021], ["Y", 0.3113, 0.98, 0.2321], ["Y", 0.2826, 0.2095, 0.8098], ["Y", 0.7855, 0.7921, 0.3691], ["O", 0.2227, 0.6798, 0.5805], ["B", 0.098, 0.5482, 0.2526], ["Y", 0.828, 0.5509, 0.8115], ["O", 0.3587, 0.8353, 0.1014], ["B", 0.7737, 0.0369, 0.9889], ["O", 0.0523, 0.3786, 0.4993], ["B", 0.6811, 0.7645, 0.8832], ["O", 0.2778, 0.6991, 0.8717], ["O", 0.1156, 0.8718, 0.2543], ["B", 0.638, 0.6349, 0.603], ["Y", 0.0227, 0.3327, 0.6964], ["O", 0.6263, 0.5054, 0.8673], ["Y", 0.3129, 0.6816, 0.2201], ["O", 0.5216, 0.0168, 0.1864], ["O", 0.9046, 0.1535, 0.1569], ["O", 0.5295, 0.6297, 0.6711], ["O", 0.7773, 0.4745, 0.0096], ["O", 0.0649, 0.8485, 0.8062], ["O", 0.723, 0.5512, 0.6225], ["Y", 0.864, 0.6064, 0.1182], ["O", 0.461, 0.8832, 0.6006], ["O", 0.7017, 0.6744, 0.2226], ["O", 0.9306, 0.7905, 0.1745], ["Y", 0.9082, 0.8345, 0.9416], ["Y", 0.2174, 0.488, 0.4978], ["B", 0.5918, 0.0111, 0.2887], ["O", 0.7015, 0.1331, 0.9854], ["Y", 0.5587, 0.4265, 0.6878], ["O", 0.8797, 0.0411, 0.9086], ["O", 0.5835, 0.3929, 0.0484], ["Y", 0.5899, 0.8147, 0.1163]]}, "run_times": ["r²SCAN and HSE06 on the channel's crystal in our DFT code (4 atoms): 11 s on 16 vCPUs (Intel Xeon).", "melt, quench and vibrations of the glass with PET-MAD, 6 runs (100 atoms): 1,463 to 1,581 s each on 4 vCPUs (AMD EPYC).", "r²SCAN relaxation of the glass in our DFT code, 6 runs (100 atoms): 143 to 268 s each on 16 vCPUs (AMD EPYC).", "levels of the glass in our DFT code, once with HSE06 and twice with dielectric-dependent PBE0, 6 runs (100 atoms): 179 to 656 s each on 16 vCPUs (AMD EPYC, Intel Xeon).", "melt and quench of the insulator on the channel with PET-MAD, 10 runs (287 atoms): 721 to 3,861 s each on 16 vCPUs (AMD EPYC, Intel Xeon).", "r²SCAN relaxation of the stack in our DFT code, 10 runs (377 atoms): 347 to 742 s each on 16 vCPUs (AMD EPYC, Intel Xeon)."]}